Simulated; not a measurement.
{"formula": "In4(P2S6)3", "space_group": "P2_1/c", "property": "relaxed structure and ground state", "method": {"name": "revPBE", "program": "dft", "in_general": "The crystal is relaxed with density functional theory in a plane-wave PAW code, using revPBE, a GGA functional, with spin. DFT starts from a learned potential's guess (PET-MAD or PET-OMat) where that lies near the starting structure, and from the starting structure too where the guess goes far. A few collinear magnetic orders are tried wherever a moment survives, and the relaxation keeps the starting symmetry unless such an order lowers it. All this is at 0 K, for perfectly ordered crystals, without zero-point energy, spin–orbit coupling, a Hubbard U or long-range dispersion forces."}, "notes": ["Its formula, as written here, counts as 2 formula units."], "caution": "Some of these results are doubtful; see the notes after them.", "values": {"volume_Å3_per_atom": 32.92, "density_g_per_cm3": 2.2, "formation_energy_eV_per_atom": -0.335, "band_gap_eV": 1.46, "least_direct_gap_eV": 1.46, "magnetic_order": "none"}, "structure": {"cell": {"a": 9.391, "b": 10.819, "c": 18.828, "beta": 105.45}, "sites": [["In", "4e", 0.0015, 0.1481, 0.3242], ["In", "4e", 0.0011, 0.1788, 0.0092], ["P", "4e", 0.1244, 0.0079, 0.8522], ["P", "4e", 0.1247, 0.5141, 0.6825], ["P", "4e", 0.1244, 0.0044, 0.5129], ["S", "4e", 0.1803, 0.5039, 0.5818], ["S", "4e", 0.1822, 0.5069, 0.9167], ["S", "4e", 0.1805, 0.1723, 0.9109], ["S", "4e", 0.1914, 0.0107, 0.7582], ["S", "4e", 0.1856, 0.6538, 0.0766], ["S", "4e", 0.1905, 0.6473, 0.4133], ["S", "4e", 0.1903, 0.675, 0.7367], ["S", "4e", 0.1945, 0.1402, 0.2431], ["S", "4e", 0.1904, 0.1552, 0.5785]], "relaxed_in": "revPBE", "starting_structure": "a measured one from the Crystallography Open Database", "before_relaxation": {"space_group": "P2_1/c", "cell": {"a": 6.842, "b": 10.528, "c": 18.266, "beta": 107.67}, "sites": [["In", "4e", 0.0017, 0.1505, 0.3237], ["In", "4e", 0.0024, 0.1801, 0.012], ["P", "4e", 0.1702, 0.008, 0.8538], ["P", "4e", 0.1697, 0.5129, 0.6851], ["P", "4e", 0.1706, 0.0023, 0.5161], ["S", "4e", 0.2454, 0.5045, 0.5837], ["S", "4e", 0.2462, 0.5104, 0.918], ["S", "4e", 0.2476, 0.1735, 0.9162], ["S", "4e", 0.2523, 0.0173, 0.7567], ["S", "4e", 0.2518, 0.6574, 0.0814], ["S", "4e", 0.259, 0.6532, 0.4138], ["S", "4e", 0.2588, 0.674, 0.7457], ["S", "4e", 0.261, 0.149, 0.2445], ["S", "4e", 0.2622, 0.155, 0.5847]]}}, "measured": ["Measured at an unlisted temperature: a = 6.842 Å, b = 10.528 Å, c = 18.266 Å and β = 107.67° (Diehl and Carpentier, Acta Crystallographica B 34, 1097, 1978; COD 2106499). The relaxed volume is 47.1% larger. In the measured cell, the relaxed fractional coordinates put the farthest atom 0.47 Å from its measured place. One In atom's 6 nearest S in the measured crystal lie at a mean of 2.66 Å, and in the relaxed one the same atoms lie at a mean of 2.73 Å. Either the calculation or the measurement may be at fault, since published coordinates are often much less sure than the cell."], "notes_on_the_results": {"notes": ["Relaxed In₄(P₂S₆)₃ (its formula unit is taken as In₂P₃S₉): space group P2_1/c, 56 atoms in the primitive cell, 32.92 Å³ per atom, 2.20 g/cm³", "Neighbours: In1 and In2 have 6 S at 2.62 to 2.89 Å [InS₆ octahedron, angles 79 to 107°]. P1, P2 and P3 have 3 S at 2.03 to 2.10 Å and 1 P at 2.26 Å. S1, S3 and S5 have 1 P at 2.08 to 2.10 Å and 2 In at 2.72 to 2.89 Å. S2, S4, S6, S7, S8 and S9 have 1 P at 2.03 to 2.04 Å and 1 In at 2.62 to 2.67 Å (P–S–In 100 to 109°). The shortest In–In distance is 3.88 Å.", "The strongest bonds, judged by their lengths, form layers, and the shortest contact between those is S–S at 5.87 Å.", "DFT ends in this structure from a learned potential's guess, which lay near the starting structure.", "Formation energy: −0.335 eV per atom, from tetragonal In (space group I4/mmm), black P (space group Cmce; measured enthalpies usually start from red P or else from white P, which lies higher) and orthorhombic S₈ (space group Fddd).", "Magnetism: no moments survive from a start with parallel spins.", "Band gap (revPBE): 1.46 eV, direct, at Γ. The valence bands are as high at the zone-boundary point k = (0.5, 0, 0), to within 0.01 eV. Here k is in the reciprocal axes of the conventional cell."], "on_the_method": {"caveats": ["Its layers, chains or molecules are all but unbound in this functional, so its volume probably depends on where the relaxation stopped."]}}, "run_times": {"this_calculation": ["The learned potential PET-MAD, first guess at the structure, which DFT may not use (56 atoms): 12 s on 4 vCPUs (Intel Xeon).", "revPBE single point (56 atoms, 12 k-points, spin-polarised): 16 s on 16 vCPUs (AMD EPYC).", "revPBE relaxation, 3 runs (56 atoms): from 13 s (9 k-points, 2 steps) to 61 s (12 k-points, 14 steps) on 16 vCPUs, summing to 96 s.", "revPBE single point with band energies, 5 runs (56 atoms, 9 k-points): from 17 s (bands at 10 k-points) to 55 s (bands at 38 k-points) on 16 vCPUs, summing to 3.0 min.", "Together these used 79 vCPU-minutes."]}}